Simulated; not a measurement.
{"formula": "Na6FeH8", "space_group": "Fm-3m", "property": "refractive index and optical absorption", "method": {"name": "r²SCAN by independent particles, moved to HSE06's gap, without excitons, local fields, phonons or spin–orbit coupling", "program": "dft"}, "notes": ["The onsets share the error of HSE06's gap. In our tests on eight compounds of Cr, Fe, Co or Ni without moments, HSE06's gap was always wider than the measured one, by 0.5 to 2.3 eV, about as much as it lay above plain r²SCAN's.", "The remaining notes are on the crystal's structure and ground state.", "r²SCAN puts the magnetic metals Cr, Fe and Co too low in energy beside many of their compounds, so this crystal's energy above the hull may be too high."], "caution": "Some of these results are doubtful; see the notes after them.", "values": {"refractive_index_at_long_wavelengths": 1.66, "electronic_permittivity": 2.76, "refractive_index_at_589_nm": 1.7, "abbe_number": null, "onset_of_direct_absorption_at_1_per_μm_eV": 4.17, "onset_above_band_gap_eV": 1.57, "onset_of_direct_absorption_at_10_per_μm_eV": 5.66, "direct_absorption_at_589_nm_per_μm": 0, "efficiency_of_an_ideal_solar_cell_0.5_μm_thick_by_direct_absorption_percent": 2.1}, "structure": {"cell": {"a": 9.056}, "sites": [["Na", "24d", 0, 0.25, 0.25], ["Fe", "4a", 0, 0, 0], ["H", "8c", 0.25, 0.25, 0.25], ["H", "24e", 0.1846, 0, 0]], "relaxed_in": "r²SCAN", "starting_structure": "a calculated one, made by putting other elements into a structure from the Materials Project or the Crystallography Open Database and relaxing it with the learned potential PET-OMat"}, "ground_state": {"method": "r²SCAN", "program": "dft", "energy_above_hull_meV_per_atom": 49, "magnetic_order": "none"}, "notes_on_the_results": {"notes": ["The shift to HSE06's gap, of 1.72 eV, is probably set by d or f levels. It would then be false for the other transitions, and this spectrum far from the real one.", "Every transition is moved up by 1.72 eV, which makes the least direct gap 2.60 eV, as in HSE06. That is also its band gap.", "The transition across r²SCAN's least direct gap, at X, is forbidden or nearly so: its Kane energy 2|p|²/m is under 0.01 eV. No transition at that point up to 3.0 eV higher has a mean Kane energy of 1 eV.", "Direct absorption that is under 1 per μm, but can still matter in a thick piece, begins at the least direct gap of 2.60 eV.", "Up to 10 eV, the mean ε₂, smoothed by 0.1 eV, has 5 peaks, of which the lowest in energy and the most prominent are 0.24 at 4.3 eV, 3.2 at 6.7 eV, 5.2 at 7.3 eV and 5.6 at 8.6 eV.", "The index rises by 0.0300 from 656 to 486 nm, for an Abbe number of 23.2, which doesn't count, since the crystal absorbs at or near those wavelengths.", "Sunlight (AM1.5G) offers 5.0 mA/cm² above the band gap of 2.60 eV, of which a film 500 nm thick on a mirror, with no reflection at its front, absorbs 1.0. With only the radiative loss of a perfect absorber with that gap, a film's efficiency would be 2.1%. That is as uncertain as the absorption near the edge.", "The shift exceeds the gap that it corrects, so the strength of the absorption near the edge is uncertain.", "If this gap lies between the filled and the empty d levels of Fe, HSE06 may overstate it, since in pyrite it sets such levels over 1 eV farther apart than GW does (Zhang and Jiang, 2021, Front. Chem. 9, 747972). The onsets would then be too high, and the index too low.", "The remaining notes are on the crystal's structure and ground state.", "At its size, the gap in r²SCAN is typically 20 to 40% too narrow, by our tests, and can be under half the real one."], "on_the_method": {"known_error": "In our test on pyrite, in which so large a shift was set by d levels, this method put the edge of absorption over 1 eV too high."}}, "run_times": {"this_property": ["HSE06 single point with band energies (15 atoms, 5×5×5 k-mesh, bands at 3 k-points): 11 s on 16 vCPUs (Intel Xeon 6975P-C).", "r²SCAN single point with independent-particle optics (15 atoms, 6×6×6 k-mesh, 86 bands, k·p interpolation between the k-points): 47 s on 4 vCPUs (Intel Xeon).", "r²SCAN single point with independent-particle optics (15 atoms, 6×6×6 k-mesh, 1 k-point for the optics, 25 empty bands): 5 s on 4 vCPUs (AMD EPYC).", "Together these used 6.4 vCPU-minutes."]}}